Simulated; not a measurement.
{"formula": "SbOSe", "space_group": "C2", "property": "Bader charges", "method": {"name": "r²SCAN+rVV10, with Bader's analysis of the density", "program": "our DFT code", "known_error": "In our tests on over 100 crystals, our DFT code's and VASP's mean charges of an element differed by 0.01 e in the median, and by about 0.3 e at most, in perchlorates, where our DFT code's match a calculation with all the electrons."}, "notes": ["A Bader charge is not an oxidation state: in a salt it's usually smaller, and in an alloy it also counts how the atoms share the space.", "Our own script averages the atoms' charges, and gives any maximum of the density on a bond between two like atoms of a non-metal or metalloid to those atoms.", "The values leave out spin–orbit coupling."], "caution": "The crystal's structure or ground state is in some doubt; see the notes after the results.", "values": {"mean_charges_e": {"Sb": 1.66, "O": -1.26, "Se": -0.39}, "mean_basin_volumes_Å3": {"Sb": 20.8, "O": 13.9, "Se": 28.9}}, "structure": {"cell": {"a": 14.984, "b": 3.969, "c": 4.316, "beta": 98.02}, "sites": [["Sb", "4c", 0.1641, 0, 0.3285], ["O", "4c", 0.2494, 0.8895, 0.7155], ["Se", "4c", 0.07, 0.417, 0.6622]], "relaxed_in": "r²SCAN+rVV10", "starting_structure": "a calculated one from the Alexandria database"}, "ground_state": {"method": "r²SCAN+rVV10", "program": "our DFT code", "energy_above_hull_meV_per_atom": 116, "magnetic_order": "none"}, "notes_on_the_results": {"notes": ["The remaining notes are on the crystal's structure and ground state.", "At its size, the gap in r²SCAN+rVV10 is typically 20 to 40% too narrow, by our tests, and can be under half the real one."]}, "run_times": {"this_property": ["Our DFT code, r²SCAN+rVV10 single point with Bader charges (6 atoms, 336 k-points): 25 s on 4 vCPUs (AMD EPYC)."]}}